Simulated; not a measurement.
{"material": "amorphous SiO₂/largely crystalline HfO₂ with an oxide layer of Nb, at 10.9×10¹⁴ cations/cm²", "family": "thinner and thicker dipole layers between amorphous silica and largely crystalline hafnia", "design": {"dopant": "Nb", "codopant": null, "share": 50, "cations": 12}, "added_cations_1e14_per_cm2": {"Nb": 10.88}, "method": "Learned potentials made this structure. NEP89 quenched the two films, and PET-MAD relaxed them, and then, with every mass set to 25 u, melted the middle of the stack at 5000 K, held it at 3200 K for 4.5 ps, cooled it to 1400 K in 9 ps and then to 100 K, and relaxed it. r²SCAN at 500 eV (PAW, Γ point, dipole correction) then relaxed it for up to 12 steps, towards 0.12 eV/Å. Atoms tagged 0 stayed where the potentials put them, and those tagged 2 moved as one body. The undoped stacks' and crystalline oxides' values were calculated beforehand in the DFT code, with the same PAW files. A threshold shift is the vacuum step of a blank, which is the same stack with a layer of HfO₂, less this stack's. The blank's layer has as many cations as this one. What HSE06 adds to the blank is taken from a blank with eight. No cell was tested for whether bonds still join the silica to the hafnia.", "check_against_measurements": "At this dose the method failed its check. With La, Al and Y, mean shifts from the blank were 0.37 V off, where predicting no shift gives 0.29, though the three came out in the measured order. From the stack with no layer, which wasn't the check's zero, they were 0.20 V off. The measured values were interpolated or scaled from other doses, and the other elements and quantities are unchecked at this one. No measured shift was compared for Nb.", "limits": "There is no silicon channel, gate metal or fixed charge, and the layer was put at the interface by hand. The potentials have no explicit long-range electrostatics. PET-MAD's energies favour large dipoles more than r²SCAN's do, so it probably exaggerates differences between layers. The slab's free faces can set its gap. The melt's height is fixed by an assumed volume for each oxide, which the added thickness mostly repeats.", "note": "This is one small glass. Its step scatters from glass to glass by 0.6 to 1.2 V, depending on the layer, so only the mean of many is a prediction. A state's shares are as the DFT code divides it among the atoms, and another division would give other shares.", "zero_of_the_shifts": "The blank only adds HfO₂ to HfO₂, which should shift nothing, yet its vacuum step lies 0.41 ± 0.05 V from that of the stack with no layer, for an unknown cause. So the zero of these shifts is unsure by about that much, and those from the blank were mostly more negative than the measured ones.", "threshold_shift_of_all_cells_V": {"mean": -0.447, "standard_error": 0.063, "cells": 127, "mean_from_the_stack_with_no_layer": -0.03}, "r2SCAN": {"vacuum_step_hafnia_less_silica_eV": -0.908, "slab_gap_eV": 2.661, "highest_filled_state_shares": {"O": 0.96, "Si": 0.0, "Hf": 0.04, "Nb": 0.0}, "lowest_empty_state_shares": {"O": 0.3, "Si": 0.0, "Hf": 0.02, "Nb": 0.68}, "threshold_shift_V": -1.03, "largest_force_left_eV_per_angstrom": 0.092, "dopants": {"Nb": {"effective_coordination_number": 4.53, "oxygen_bond_angstrom": 1.914, "share_of_its_oxygens_on_Si": 0.21, "share_of_its_oxygens_on_Hf": 0.33}}, "Si_O_Si_bridges": 44, "oxygens_on_one_Si": 8, "O_O_bonds": 0}, "structure_from_the_learned_potentials": {"cell_angstrom": [10.5, 10.5, 31.0], "elements": "O O Si O O O O Si O O O Si O O O Si O Si Si O O O O O O O Si O Si Si O O O Si O O Si O Si O Si O O O O Si O O Si O Si O O O O Si O O Si O O Si Si O O Si Si O Si Si O O O Hf O Hf O Hf Hf Hf Hf Hf O O O O O Hf O O O O O O O Hf O Hf O Hf O Hf O O Hf O Hf O Hf O O O Hf O O O O Hf O O O O O Hf O Hf Hf O O O Hf O Hf O O O O Hf O Hf O O O O O O Nb Nb O O O O Nb Nb O O O O Nb O O O O Nb O O Nb Nb Nb Nb O Nb O O O O O Nb O O O O O O O O", "tags": "011101100111100111110100110110010101000001100110000011000111101100001101111222121222221211121211222122211122121111222122121211211211111122222121111111111111111111111111111111111111111111", "positions_angstrom": [[8.967, 6.445, 8.065], [7.519, 3.739, 14.741], [1.368, 3.633, 11.806], [5.073, 6.763, 9.616], [9.405, 0.626, 7.951], [8.61, 5.574, 12.804], [9.287, 5.075, 10.246], [9.169, 3.607, 6.196], [5.308, 5.463, 5.237], [1.96, 2.913, 16.774], [7.773, 7.576, 10.203], [6.407, 7.871, 13.391], [3.646, 7.827, 11.498], [7.286, 8.563, 7.829], [1.901, 3.538, 7.478], [10.218, 1.076, 11.697], [8.661, 9.888, 10.623], [2.05, 4.355, 8.855], [9.665, 10.26, 9.319], [2.823, 9.551, 9.636], [4.008, 9.13, 7.318], [3.643, 4.684, 8.954], [6.119, 5.39, 7.67], [0.86, 5.498, 8.738], [4.702, 10.308, 11.229], [7.044, 3.777, 11.843], [3.455, 10.267, 8.313], [8.832, 1.888, 11.64], [3.343, 9.401, 11.184], [6.698, 5.622, 6.118], [3.082, 10.198, 5.156], [0.226, 0.618, 10.192], [2.336, 0.606, 7.489], [8.562, 8.427, 11.367], [7.866, 4.524, 5.771], [0.692, 2.25, 12.197], [9.377, 0.523, 6.324], [7.292, 7.122, 5.762], [1.704, 3.716, 5.875], [3.676, 7.601, 5.022], [1.979, 0.696, 5.894], [2.342, 9.93, 12.302], [5.929, 6.769, 12.229], [3.804, 6.419, 7.202], [4.608, 0.813, 8.836], [4.15, 3.718, 12.212], [6.594, 1.51, 10.436], [8.884, 2.026, 5.872], [8.414, 7.812, 8.739], [9.402, 3.874, 7.781], [4.685, 5.792, 8.393], [0.396, 0.261, 5.747], [1.721, 3.554, 10.216], [2.655, 3.661, 12.772], [2.661, 4.949, 5.312], [9.754, 5.168, 8.686], [0.123, 4.007, 5.514], [0.567, 5.018, 12.111], [7.281, 2.153, 11.755], [4.217, 5.14, 11.451], [9.878, 7.439, 11.588], [7.172, 8.71, 6.195], [9.737, 5.795, 11.64], [4.367, 2.463, 11.184], [8.358, 9.813, 5.826], [4.127, 9.036, 5.701], [3.829, 6.07, 5.619], [2.122, 2.226, 5.319], [4.677, 6.643, 11.176], [5.018, 1.168, 10.396], [5.762, 9.239, 5.529], [9.789, 8.73, 8.764], [8.059, 10.263, 19.85], [7.262, 3.131, 20.706], [3.783, 5.492, 17.953], [3.811, 9.352, 24.443], [0.31, 5.471, 25.923], [2.058, 1.516, 25.546], [3.897, 8.335, 20.642], [7.307, 4.108, 24.453], [5.512, 5.785, 21.84], [2.06, 6.768, 25.551], [9.049, 5.518, 23.971], [7.311, 7.916, 25.978], [9.047, 0.268, 23.96], [0.309, 7.914, 25.974], [3.872, 9.571, 22.336], [0.309, 4.105, 24.448], [7.352, 9.603, 22.251], [2.137, 6.837, 20.167], [8.926, 2.02, 20.152], [5.562, 8.238, 24.162], [7.105, 4.365, 22.28], [2.058, 5.517, 23.968], [0.455, 6.905, 22.042], [0.485, 8.313, 20.572], [7.306, 2.663, 25.976], [7.308, 9.354, 24.443], [9.056, 2.992, 24.159], [9.082, 5.985, 21.896], [9.058, 8.238, 24.159], [0.308, 9.353, 24.445], [7.303, 0.221, 25.917], [0.268, 4.444, 22.324], [7.158, 8.39, 20.45], [0.257, 9.593, 22.306], [9.055, 1.517, 25.545], [5.557, 2.991, 24.162], [1.985, 0.431, 21.783], [5.56, 5.52, 23.97], [9.097, 7.623, 20.493], [5.496, 7.102, 20.264], [0.132, 3.338, 20.488], [5.321, 4.446, 20.122], [3.81, 0.218, 25.916], [2.06, 2.988, 24.156], [0.309, 2.661, 25.969], [9.028, 0.451, 21.712], [5.556, 0.268, 23.958], [3.809, 7.913, 25.974], [7.253, 6.902, 22.014], [2.059, 8.238, 24.159], [5.444, 9.637, 20.35], [5.56, 6.767, 25.556], [0.366, 1.73, 21.792], [3.802, 2.917, 20.663], [5.557, 1.514, 25.546], [3.958, 2.857, 18.477], [3.904, 4.321, 22.306], [0.301, 0.22, 25.916], [5.602, 0.469, 21.867], [8.967, 4.55, 20.483], [2.093, 5.584, 21.912], [2.196, 9.415, 20.458], [5.619, 1.943, 20.451], [0.554, 7.884, 18.321], [7.306, 5.471, 25.933], [9.058, 6.768, 25.555], [3.806, 2.66, 25.976], [3.809, 4.105, 24.45], [2.056, 0.266, 23.963], [7.1, 3.63, 18.583], [3.809, 5.47, 25.925], [7.417, 1.653, 22.136], [5.717, 3.09, 16.438], [6.649, 1.54, 13.126], [6.985, 4.877, 13.417], [7.738, 3.422, 16.809], [8.764, 7.318, 16.27], [2.443, 1.424, 19.828], [2.875, 9.126, 14.958], [3.373, 8.132, 18.346], [1.288, 10.046, 13.946], [5.663, 1.909, 14.724], [10.422, 10.32, 20.016], [3.701, 1.552, 22.104], [10.239, 10.377, 12.778], [5.381, 8.954, 13.916], [10.04, 8.562, 16.824], [0.272, 8.873, 15.191], [7.722, 8.556, 12.735], [7.237, 7.773, 18.454], [6.723, 6.679, 14.501], [2.293, 6.734, 18.227], [8.441, 1.833, 17.153], [1.368, 1.038, 14.76], [6.882, 7.238, 16.79], [0.688, 4.267, 17.201], [2.197, 1.328, 17.883], [9.473, 0.686, 18.648], [5.398, 8.365, 16.465], [4.468, 9.768, 15.52], [8.841, 9.832, 17.362], [9.383, 4.372, 16.615], [5.137, 3.832, 13.534], [1.469, 5.877, 16.575], [0.734, 0.142, 17.596], [5.124, 4.207, 18.126], [6.198, 0.491, 15.716], [0.234, 2.427, 18.562], [4.115, 1.057, 14.417], [2.091, 4.012, 20.6], [6.42, 5.463, 16.987], [3.525, 0.337, 17.057], [0.732, 5.005, 18.85], [3.754, 6.87, 22.105]]}, "structure_after_r2SCAN": {"cell_angstrom": [10.5, 10.5, 31.0], "elements": "O O Si O O O O Si O O O Si O O O Si O Si Si O O O O O O O Si O Si Si O O O Si O O Si O Si O Si O O O O Si O O Si O Si O O O O Si O O Si O O Si Si O O Si Si O Si Si O O O Hf O Hf O Hf Hf Hf Hf Hf O O O O O Hf O O O O O O O Hf O Hf O Hf O Hf O O Hf O Hf O Hf O O O Hf O O O O Hf O O O O O Hf O Hf Hf O O O Hf O Hf O O O O Hf O Hf O O O O O O Nb Nb O O O O Nb Nb O O O O Nb O O O O Nb O O Nb Nb Nb Nb O Nb O O O O O Nb O O O O O O O O", "tags": "011101100111100111110100110110010101000001100110000011000111101100001101111222121222221211121211222122211122121111222122121211211211111122222121111111111111111111111111111111111111111111", "positions_angstrom": [[8.967, 6.445, 8.065], [7.637, 3.602, 14.637], [1.427, 3.609, 11.796], [5.082, 6.767, 9.604], [9.405, 0.626, 7.951], [8.699, 5.524, 12.794], [9.317, 5.06, 10.249], [9.169, 3.607, 6.196], [5.308, 5.463, 5.237], [2.14, 2.681, 16.702], [7.81, 7.58, 10.212], [6.51, 7.78, 13.327], [3.73, 7.853, 11.518], [7.286, 8.563, 7.829], [1.901, 3.538, 7.478], [10.286, 1.066, 11.652], [8.719, 9.878, 10.623], [2.049, 4.355, 8.853], [9.703, 10.251, 9.303], [2.861, 9.531, 9.636], [4.008, 9.13, 7.318], [3.638, 4.696, 8.959], [6.119, 5.39, 7.67], [0.86, 5.498, 8.738], [4.763, 10.335, 11.215], [7.114, 3.767, 11.748], [3.455, 10.267, 8.313], [8.925, 1.908, 11.473], [3.415, 9.416, 11.171], [6.698, 5.622, 6.118], [3.082, 10.198, 5.156], [0.304, 0.578, 10.157], [2.336, 0.606, 7.489], [8.646, 8.41, 11.357], [7.866, 4.524, 5.771], [0.738, 2.237, 12.203], [9.377, 0.523, 6.324], [7.292, 7.122, 5.762], [1.704, 3.716, 5.875], [3.676, 7.601, 5.022], [1.979, 0.696, 5.894], [2.385, 9.964, 12.25], [6.028, 6.716, 12.153], [3.804, 6.419, 7.202], [4.608, 0.813, 8.836], [4.206, 3.716, 12.189], [6.648, 1.521, 10.325], [8.884, 2.026, 5.872], [8.414, 7.812, 8.739], [9.402, 3.874, 7.781], [4.685, 5.792, 8.393], [0.396, 0.261, 5.747], [1.743, 3.524, 10.202], [2.718, 3.607, 12.76], [2.661, 4.949, 5.312], [9.754, 5.168, 8.686], [0.123, 4.007, 5.514], [0.652, 5.01, 12.093], [7.372, 2.152, 11.629], [4.206, 5.164, 11.47], [9.958, 7.412, 11.549], [7.172, 8.71, 6.195], [9.81, 5.772, 11.628], [4.44, 2.493, 11.134], [8.358, 9.813, 5.826], [4.127, 9.036, 5.701], [3.829, 6.07, 5.619], [2.122, 2.226, 5.319], [4.722, 6.644, 11.17], [5.071, 1.182, 10.362], [5.762, 9.239, 5.529], [9.798, 8.722, 8.743], [8.203, 9.971, 19.787], [7.396, 2.823, 20.601], [3.915, 5.207, 17.886], [3.933, 9.032, 24.329], [0.432, 5.151, 25.809], [2.18, 1.195, 25.432], [4.033, 8.027, 20.539], [7.428, 3.788, 24.339], [5.652, 5.474, 21.744], [2.181, 6.448, 25.437], [9.171, 5.198, 23.857], [7.433, 7.596, 25.863], [9.169, -0.053, 23.846], [0.431, 7.593, 25.859], [4.007, 9.265, 22.224], [0.431, 3.785, 24.334], [7.473, 9.294, 22.149], [2.273, 6.533, 20.044], [9.061, 1.729, 20.018], [5.684, 7.917, 24.048], [7.245, 4.057, 22.171], [2.18, 5.197, 23.853], [0.592, 6.598, 21.911], [0.603, 8.006, 20.439], [7.428, 2.343, 25.861], [7.43, 9.034, 24.329], [9.177, 2.671, 24.045], [9.22, 5.674, 21.787], [9.18, 7.918, 24.045], [0.43, 9.033, 24.33], [7.425, -0.099, 25.803], [0.399, 4.135, 22.2], [7.293, 8.08, 20.371], [0.359, 9.281, 22.172], [9.176, 1.197, 25.431], [5.679, 2.671, 24.047], [2.113, 0.118, 21.679], [5.682, 5.2, 23.855], [9.223, 7.292, 20.352], [5.64, 6.795, 20.179], [0.271, 3.031, 20.379], [5.487, 4.148, 20.023], [3.932, -0.102, 25.802], [2.182, 2.668, 24.042], [0.431, 2.341, 25.854], [9.153, 0.138, 21.6], [5.678, -0.052, 23.843], [3.931, 7.592, 25.859], [7.396, 6.592, 21.923], [2.181, 7.918, 24.045], [5.577, 9.333, 20.248], [5.682, 6.447, 25.442], [0.496, 1.414, 21.659], [3.938, 2.614, 20.544], [5.679, 1.194, 25.432], [4.131, 2.565, 18.358], [4.032, 4.007, 22.181], [0.423, -0.1, 25.802], [5.729, 0.16, 21.756], [9.109, 4.246, 20.368], [2.228, 5.281, 21.791], [2.32, 9.099, 20.376], [5.752, 1.644, 20.357], [0.7, 7.626, 18.17], [7.428, 5.151, 25.819], [9.18, 6.448, 25.441], [3.928, 2.34, 25.861], [3.931, 3.784, 24.336], [2.178, -0.055, 23.849], [7.259, 3.335, 18.471], [3.931, 5.15, 25.811], [7.561, 1.352, 22.022], [5.887, 2.9, 16.326], [6.772, 1.481, 12.984], [7.073, 4.787, 13.374], [7.921, 3.194, 16.704], [8.879, 7.131, 16.192], [2.572, 1.132, 19.701], [2.976, 9.035, 14.812], [3.528, 7.853, 18.26], [1.341, 9.971, 13.891], [5.799, 1.763, 14.608], [10.574, 10.025, 19.867], [3.816, 1.245, 21.976], [10.279, 10.374, 12.741], [5.453, 8.855, 13.788], [10.184, 8.37, 16.708], [0.371, 8.688, 15.049], [7.842, 8.489, 12.747], [7.311, 7.589, 18.35], [6.8, 6.58, 14.435], [2.441, 6.462, 18.107], [8.644, 1.604, 16.97], [1.428, 0.927, 14.768], [6.987, 7.049, 16.689], [0.859, 4.047, 17.04], [2.296, 1.085, 17.777], [9.607, 0.414, 18.542], [5.514, 8.2, 16.327], [4.577, 9.626, 15.416], [8.928, 9.586, 17.273], [9.535, 4.173, 16.499], [5.227, 3.783, 13.48], [1.667, 5.63, 16.426], [0.837, -0.136, 17.452], [5.275, 3.938, 18.031], [6.335, 0.316, 15.556], [0.387, 2.14, 18.448], [4.217, 0.975, 14.334], [2.217, 3.714, 20.469], [6.545, 5.27, 16.937], [3.645, 0.113, 16.956], [0.884, 4.748, 18.694], [3.88, 6.554, 21.993]]}, "run_times": ["melt and quench of 2 cells with the learned potential PET-MAD, 64 runs (186 atoms): 3,165 to 6,610 s each on 4 vCPUs (AMD EPYC, Intel Xeon).", "r²SCAN relaxation, 128 runs (186 atoms): 113 to 1,153 s each on 16 vCPUs (AMD EPYC, Intel Xeon).", "HSE06 single point, 4 runs (186 atoms): 591 to 1,228 s each on 16 vCPUs (AMD EPYC, Intel Xeon)."]}